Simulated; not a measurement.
{"material": "amorphous Tb₀.₇P₀.₃O₁.₁N₀.₄₇ on GaN", "family": "amorphous insulators on GaN and silicon carbide", "design": {"channel": "GaN", "host": "Tb", "guest": "P", "share": 0.3, "nitrogen": 0.3}, "what": "one cell of amorphous Tb₀.₇P₀.₃O₁.₁N₀.₄₇", "formula": "Tb28N18O45P12", "method": "Quenched from the melt with the learned potential PET-MAD, which also gave the vibrations, and relaxed with its cell in r²SCAN (our DFT code). The gap with vibrations is from one snapshot, so its difference from the gap at rest is noisy. A gap is at Γ. It passes over one filled level for every 20 anions, and up to as many empty ones that are spread over fewer than ten atoms. The optical permittivity is from r²SCAN in VASP.", "check_against_measurements": {"summary": "Barriers for holes were compared with 18 photoemission values from three groups, mostly of simple oxides on GaN. A change of insulator within one group's values was 0.63 eV off, against 1.03 eV for predicting no change, but among the metal oxides alone it was hardly better than predicting no change. Barriers for electrons failed the same check (1.6 eV off, no better than no change), and oxynitrides, the interface's own dipole and the other properties are unchecked.", "properties": {"barrier for holes": {"bar": "missed, with an error in a change of 0.63 eV, where 0.5 was allowed and predicting no change gives 1.03", "least_change_taken_as_resolved": "0.65 eV"}}, "failed": {"barrier for electrons": "an error in a change of 1.63 eV, against a bar of 0.50 and 1.60 for predicting no change"}}, "known_limit": "Against 12 measured cases on GaN and SiC, ten of this method's conduction edges were within about 0.8 eV, as often high as low. MgO's was about 3 eV too low, and that of an oxide of Al and Ti 1.5 eV too high. So a change in the barrier for electrons between insulators was no better than predicting none. Where our DFT code holds a lanthanide's 4f shell in the core, it uses pslibrary's PAW files with an added f projector. That projector was set by agreement with VASP, so a repeat in VASP isn't wholly independent.", "caveats": ["The learned potential treated Tb as Y. DFT has Tb with its 4f shell in the core, so the edges leave out any 4f levels.", "By our own rule, a cell is partly crystallised if its cations' strongest Bragg peak is over half a perfect crystal's. Glassy ones have 0.15 to 0.4 of it, and some lie between.", "The hybrid's gaps of these glasses can miss those of real films by about 2 eV either way. Silica's is 9.9 eV against a measured 8.9 (Afanas'ev and Stesmans, 2000), and MgO's barriers on GaN are 2.3 eV for holes and 0.1 for electrons, against a measured 1.2 and 2.8 (Supardan and colleagues, 2019)."], "quench_ps": 14.1, "partly_crystallised": false, "density_g_cm3": 6.564, "optical_permittivity_zz": 3.91, "gap_ev": {"r2scan": 3.37, "hse06": 4.225, "dielectric_dependent_pbe0": 5.01, "dielectric_dependent_pbe0_with_vibrations": 4.912}, "cations": {"P": {"anions_around": 4.0, "median_bond_angstrom": 1.581}, "Tb": {"anions_around": 6.607, "median_bond_angstrom": 2.364}}, "largest_force_left_ev_angstrom": 0.036, "structure_from_learned_potential": {"lattice_angstrom": [[11.344, 0.0, 0.0], [0.0, 11.344, 0.0], [0.0, 0.0, 11.344]], "sites_fractional": [["O", 0.398, 0.1657, 0.8569], ["P", 0.0581, 0.3623, 0.409], ["Tb", 0.8297, 0.9787, 0.5247], ["P", 0.4692, 0.618, 0.239], ["O", 0.8755, 0.4325, 0.0208], ["O", 0.1898, 0.0156, 0.8902], ["O", 0.3139, 0.8736, 0.2368], ["P", 0.2174, 0.9696, 0.2356], ["P", 0.0383, 0.7608, 0.4928], ["Tb", 0.2839, 0.8225, 0.6517], ["O", 0.4698, 0.6175, 0.098], ["N", 0.0675, 0.4155, 0.2786], ["Tb", 0.1223, 0.2167, 0.2003], ["Tb", 0.3753, 0.0058, 0.9796], ["O", 0.8587, 0.1566, 0.6215], ["O", 0.7274, 0.715, 0.1345], ["O", 0.2436, 0.0422, 0.3472], ["O", 0.7472, 0.106, 0.3829], ["Tb", 0.2244, 0.5612, 0.8333], ["O", 0.8529, 0.8617, 0.6823], ["Tb", 0.4655, 0.3099, 0.4277], ["P", 0.1498, 0.8903, 0.9227], ["O", 0.0144, 0.8763, 0.9284], ["O", 0.9976, 0.6587, 0.1726], ["N", 0.5934, 0.2119, 0.26], ["Tb", 0.7905, 0.9512, 0.8426], ["O", 0.3866, 0.7624, 0.5023], ["Tb", 0.6903, 0.4013, 0.1126], ["O", 0.6461, 0.4988, 0.9382], ["Tb", 0.045, 0.4848, 0.0911], ["N", 0.5066, 0.3242, 0.0719], ["O", 0.9286, 0.3145, 0.7606], ["Tb", 0.0335, 0.4898, 0.642], ["N", 0.6347, 0.4055, 0.4622], ["O", 0.2062, 0.5802, 0.0413], ["N", 0.0921, 0.9008, 0.238], ["N", 0.2011, 0.6364, 0.6543], ["Tb", 0.8874, 0.7953, 0.0722], ["O", 0.9131, 0.1093, 0.8309], ["O", 0.952, 0.1583, 0.1452], ["N", 0.6157, 0.9852, 0.759], ["Tb", 0.7715, 0.091, 0.1612], ["Tb", 0.9237, 0.5764, 0.3561], ["O", 0.5344, 0.8758, 0.9509], ["Tb", 0.9254, 0.2478, 0.98], ["O", 0.3558, 0.4258, 0.8999], ["P", 0.4817, 0.226, 0.1674], ["O", 0.2254, 0.0558, 0.1321], ["O", 0.5111, 0.7408, 0.2836], ["P", 0.6126, 0.1035, 0.3579], ["O", 0.5756, 0.7535, 0.775], ["N", 0.5606, 0.5123, 0.2725], ["Tb", 0.6958, 0.7946, 0.3103], ["N", 0.1992, 0.3869, 0.7159], ["O", 0.7769, 0.4539, 0.2812], ["N", 0.5258, 0.1137, 0.4652], ["O", 0.5951, 0.9817, 0.2902], ["N", 0.3102, 0.2296, 0.5711], ["N", 0.7281, 0.6226, 0.4142], ["Tb", 0.0112, 0.7574, 0.7388], ["N", 0.3357, 0.5856, 0.2719], ["N", 0.9583, 0.6639, 0.5633], ["O", 0.1218, 0.6889, 0.4025], ["O", 0.4053, 0.91, 0.7865], ["O", 0.6897, 0.8582, 0.493], ["Tb", 0.745, 0.7009, 0.5986], ["Tb", 0.1688, 0.0812, 0.5238], ["Tb", 0.1928, 0.7113, 0.1893], ["Tb", 0.3417, 0.4445, 0.0978], ["N", 0.1305, 0.3099, 0.0213], ["O", 0.7852, 0.9573, 0.027], ["P", 0.6719, 0.5003, 0.3662], ["Tb", 0.222, 0.2471, 0.8544], ["O", 0.0207, 0.5721, 0.8297], ["P", 0.5386, 0.8813, 0.8095], ["O", 0.5935, 0.2724, 0.7028], ["P", 0.2691, 0.3589, 0.5985], ["O", 0.7873, 0.5173, 0.6809], ["O", 0.074, 0.1578, 0.6888], ["P", 0.9765, 0.9197, 0.3172], ["Tb", 0.7496, 0.3439, 0.601], ["O", 0.3746, 0.4421, 0.561], ["Tb", 0.2906, 0.6021, 0.4767], ["N", 0.9469, 0.402, 0.4826], ["O", 0.8077, 0.7267, 0.8988], ["O", 0.8642, 0.9223, 0.2368], ["O", 0.458, 0.1035, 0.1165], ["O", 0.3706, 0.2752, 0.2409], ["O", 0.1745, 0.4169, 0.4905], ["Tb", 0.5231, 0.338, 0.8729], ["O", 0.0945, 0.231, 0.4054], ["O", 0.7435, 0.2312, 0.0333], ["O", 0.3348, 0.9908, 0.568], ["Tb", 0.8277, 0.5363, 0.8643], ["Tb", 0.6135, 0.6919, 0.9841], ["P", 0.9462, 0.184, 0.7213], ["N", 0.9361, 0.8107, 0.4003], ["N", 0.0965, 0.8646, 0.5698], ["O", 0.2201, 0.8488, 0.0298], ["Tb", 0.4266, 0.9194, 0.4065], ["O", 0.1847, 0.8001, 0.8256], ["O", 0.9843, 0.0285, 0.3968], ["Tb", 0.473, 0.1095, 0.6675]]}, "structure_after_r2scan": {"lattice_angstrom": [[11.307, -0.096, 0.156], [-0.096, 11.304, 0.054], [0.156, 0.054, 11.471]], "sites_fractional": [["O", 0.4023, 0.1652, 0.8594], ["P", 0.0601, 0.3645, 0.4111], ["Tb", 0.8268, 0.9816, 0.5248], ["P", 0.4671, 0.6108, 0.2395], ["O", 0.8752, 0.4291, 0.0212], ["O", 0.1975, 0.0132, 0.8855], ["O", 0.3153, 0.8762, 0.2317], ["P", 0.2181, 0.9703, 0.2321], ["P", 0.0373, 0.7644, 0.4949], ["Tb", 0.2826, 0.8248, 0.6494], ["O", 0.4767, 0.6054, 0.1005], ["N", 0.0728, 0.4171, 0.281], ["Tb", 0.1195, 0.2134, 0.2048], ["Tb", 0.3812, 0.0053, 0.9782], ["O", 0.8587, 0.1573, 0.6248], ["O", 0.7281, 0.7107, 0.1352], ["O", 0.241, 0.0416, 0.3436], ["O", 0.7475, 0.1156, 0.3843], ["Tb", 0.2225, 0.5628, 0.8322], ["O", 0.8497, 0.8634, 0.6824], ["Tb", 0.464, 0.318, 0.4216], ["P", 0.1551, 0.8881, 0.9212], ["O", 0.0192, 0.8773, 0.9309], ["O", 0.9977, 0.6583, 0.1781], ["N", 0.5942, 0.2166, 0.2571], ["Tb", 0.7824, 0.9486, 0.8435], ["O", 0.3874, 0.7677, 0.4986], ["Tb", 0.6889, 0.3973, 0.1152], ["O", 0.6465, 0.498, 0.9414], ["Tb", 0.0417, 0.483, 0.0967], ["N", 0.5037, 0.3211, 0.0708], ["O", 0.9294, 0.3145, 0.7621], ["Tb", 0.0325, 0.4915, 0.6422], ["N", 0.6382, 0.4004, 0.4623], ["O", 0.2049, 0.5809, 0.0397], ["N", 0.0914, 0.9011, 0.2338], ["N", 0.1964, 0.639, 0.6509], ["Tb", 0.8915, 0.7954, 0.0739], ["O", 0.9073, 0.108, 0.832], ["O", 0.9486, 0.1583, 0.1468], ["N", 0.6161, 0.9867, 0.7464], ["Tb", 0.7667, 0.086, 0.1613], ["Tb", 0.9245, 0.5783, 0.3603], ["O", 0.5447, 0.8773, 0.9403], ["Tb", 0.9276, 0.2445, 0.9803], ["O", 0.3534, 0.4213, 0.8987], ["P", 0.4808, 0.222, 0.1675], ["O", 0.2285, 0.0572, 0.1289], ["O", 0.5103, 0.7353, 0.278], ["P", 0.614, 0.1116, 0.3587], ["O", 0.5821, 0.7531, 0.7672], ["N", 0.5524, 0.5052, 0.2854], ["Tb", 0.6931, 0.7931, 0.3126], ["N", 0.1979, 0.3904, 0.7176], ["O", 0.7753, 0.4597, 0.2792], ["N", 0.5225, 0.1209, 0.4629], ["O", 0.5993, 0.9872, 0.2942], ["N", 0.3089, 0.2324, 0.5744], ["N", 0.7249, 0.6228, 0.4162], ["Tb", 0.0077, 0.7595, 0.7416], ["N", 0.3307, 0.581, 0.2685], ["N", 0.9558, 0.666, 0.5664], ["O", 0.1215, 0.6929, 0.4049], ["O", 0.4065, 0.9025, 0.7854], ["O", 0.6879, 0.8584, 0.4933], ["Tb", 0.7408, 0.7014, 0.6017], ["Tb", 0.1659, 0.082, 0.524], ["Tb", 0.1944, 0.7101, 0.1879], ["Tb", 0.3342, 0.4375, 0.0977], ["N", 0.1355, 0.3109, 0.0273], ["O", 0.7846, 0.9526, 0.0296], ["P", 0.6707, 0.4996, 0.3679], ["Tb", 0.2275, 0.251, 0.8568], ["O", 0.021, 0.5728, 0.8296], ["P", 0.5409, 0.8799, 0.7997], ["O", 0.5946, 0.2716, 0.7032], ["P", 0.2682, 0.3614, 0.6006], ["O", 0.7871, 0.515, 0.6829], ["O", 0.0724, 0.1568, 0.6909], ["P", 0.9762, 0.9191, 0.3164], ["Tb", 0.7517, 0.3429, 0.5996], ["O", 0.3735, 0.4469, 0.5602], ["Tb", 0.2901, 0.6053, 0.4751], ["N", 0.9466, 0.404, 0.4833], ["O", 0.812, 0.7257, 0.8991], ["O", 0.864, 0.9197, 0.2391], ["O", 0.4645, 0.0972, 0.1193], ["O", 0.3676, 0.2663, 0.2406], ["O", 0.1734, 0.418, 0.4934], ["Tb", 0.5257, 0.3395, 0.8735], ["O", 0.0946, 0.2331, 0.4086], ["O", 0.7434, 0.2278, 0.0333], ["O", 0.3332, 0.9952, 0.5644], ["Tb", 0.8284, 0.5324, 0.8646], ["Tb", 0.6178, 0.6929, 0.987], ["P", 0.9445, 0.184, 0.7232], ["N", 0.9358, 0.8116, 0.4033], ["N", 0.0959, 0.8689, 0.5694], ["O", 0.2257, 0.8476, 0.0256], ["Tb", 0.4225, 0.9289, 0.402], ["O", 0.1851, 0.7955, 0.8261], ["O", 0.9853, 0.03, 0.3914], ["Tb", 0.473, 0.1136, 0.6648]]}, "run_times": ["r²SCAN and HSE06 on the channel's crystal in our DFT code (4 atoms): 11 s on 16 vCPUs (Intel Xeon).", "melt, quench and vibrations of the glass with PET-MAD, 6 runs (103 atoms): 899 to 2,210 s each on 4 vCPUs (AMD EPYC, Intel Xeon).", "r²SCAN relaxation of the glass in our DFT code, 6 runs (103 atoms): 156 to 499 s each on 16 vCPUs (AMD EPYC, Intel Xeon).", "levels of the glass in our DFT code, once with HSE06 and twice with dielectric-dependent PBE0, 6 runs (103 atoms): 194 to 266 s each on 16 vCPUs (AMD EPYC).", "melt and quench of the insulator on the channel with PET-MAD, 10 runs (286 atoms): 1,397 to 1,764 s each on 16 vCPUs (AMD EPYC).", "r²SCAN relaxation of the stack in our DFT code, 10 runs (376 atoms): 423 to 1,496 s each on 16 vCPUs (AMD EPYC, Intel Xeon)."]}